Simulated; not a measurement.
{"series": "AlN with n B on cation sites, in a cell of 48 formula units, stress-free", "what_changes": "the number n", "about": "These values are gathered from the members' own records, and the series may have further members that aren't given here. A pair of members is compared in the methods that have both. The methods disagree on it if two put it in opposite orders, each by more than any stated margin, and it's otherwise too close to tell if one is within that margin. Signs are counted likewise. A percentage is null where the mean size is within the margin. Agreement between methods doesn't show that they're right.", "quantities": [{"quantity": "the rock salt phase's energy over the wurtzite phase's, in meV per formula unit", "methods_and_checks": ["DFT, from structures that the learned potential PET-MAD proposed. Each semilocal functional has its own relaxations, and any other method is a single point on those of r²SCAN+rVV10. Rock salt's cations are always quasi-random. The nearest checks against measurements follow, for r²SCAN+rVV10. The dopant's share past which rock salt is lower than wurtzite, against where it first appears in films: 33% off on 4 values (mark 25%). This missed our marks. It's 49% against 35 to 40% in AlScN, 37% against 58% in ZnMgO, and 19% against 30% in AlCrN."], "members": [{"member": "n = 0 (Al48N48)", "r²SCAN+rVV10": 300.9, "r²SCAN": 342.2, "PBEsol": 208.7, "LDA": 194.0, "HSE06": 290.4, "RPA@r²SCAN": 313.4}, {"member": "n = 1 (Al47BN48)", "r²SCAN+rVV10": 325.7, "r²SCAN": 365.0, "PBEsol": 236.5, "LDA": 223.9, "HSE06": 316.2}, {"member": "n = 2 (Al46B2N48)", "r²SCAN+rVV10": 350.3, "r²SCAN": 387.5, "PBEsol": 264.4, "LDA": 253.9, "HSE06": 341.9}, {"member": "n = 3 (Al45B3N48)", "r²SCAN+rVV10": 357.6, "r²SCAN": 392.9, "PBEsol": 275.6, "LDA": 266.6, "HSE06": 350.2}, {"member": "n = 4 (Al44B4N48)", "r²SCAN+rVV10": 377.7, "r²SCAN": 410.6, "PBEsol": 299.3, "LDA": 292.6, "HSE06": 371.5}, {"member": "n = 6 (Al42B6N48)", "r²SCAN+rVV10": 403.7, "r²SCAN": 432.6, "PBEsol": 332.0, "LDA": 328.8, "HSE06": 399.0}, {"member": "n = 8 (Al40B8N48)", "r²SCAN+rVV10": 401.3, "r²SCAN": 426.6, "PBEsol": 338.5, "LDA": 337.8, "HSE06": 399.0}, {"member": "n = 10 (Al38B10N48)", "r²SCAN+rVV10": 456.6, "r²SCAN": 476.9, "PBEsol": 398.6, "LDA": 402.4, "HSE06": 455.5}, {"member": "n = 12 (Al36B12N48)", "note": "No value, as the rock salt phase distorted past our own limit of 0.40 Å rms."}], "agreement": {"margin": 2.0, "all methods": {"on_each_member's_sign": {"agree": 8, "disagree": 0}, "on_each_pair's_order": {"agree": 27, "disagree": 1}}, "r²SCAN against r²SCAN+rVV10": {"on_each_member's_sign": {"agree": 8, "disagree": 0}, "on_each_pair's_order": {"agree": 28, "disagree": 0}, "mean_difference": 32.6, "mean_absolute_difference_as_percent_of_the_mean_size": 8.8, "mean_absolute_difference_in_changes_between_members_as_percent_of_their_mean_size": 14.8}, "PBEsol against r²SCAN+rVV10": {"on_each_member's_sign": {"agree": 8, "disagree": 0}, "on_each_pair's_order": {"agree": 27, "disagree": 1}, "mean_difference": -77.5, "mean_absolute_difference_as_percent_of_the_mean_size": 20.9, "mean_absolute_difference_in_changes_between_members_as_percent_of_their_mean_size": 25.3}, "LDA against r²SCAN+rVV10": {"on_each_member's_sign": {"agree": 8, "disagree": 0}, "on_each_pair's_order": {"agree": 27, "disagree": 1}, "mean_difference": -84.2, "mean_absolute_difference_as_percent_of_the_mean_size": 22.7, "mean_absolute_difference_in_changes_between_members_as_percent_of_their_mean_size": 38.2}, "HSE06 against r²SCAN+rVV10": {"on_each_member's_sign": {"agree": 8, "disagree": 0}, "on_each_pair's_order": {"agree": 27, "disagree": 0, "too_close_to_tell": 1}, "mean_difference": -6.26, "mean_absolute_difference_as_percent_of_the_mean_size": 1.7, "mean_absolute_difference_in_changes_between_members_as_percent_of_their_mean_size": 6.9}}}, {"quantity": "the wurtzite phase's gap, in eV", "methods_and_checks": ["DFT, from structures that the learned potential PET-MAD proposed. Each semilocal functional has its own relaxations, and any other method is a single point on those of r²SCAN+rVV10. The gap counts a defect's level. The nearest checks against measurements follow. The HSE06 gap, against AlScN, AlBN, AlYN and ZnMgO films: 12% off on 13 values (mark 10%); the changes are 39% off; 7 of 8 go the right way. This missed our marks."], "members": [{"member": "n = 0 (Al48N48)", "r²SCAN+rVV10": 4.89, "r²SCAN": 4.9, "PBEsol": 4.11, "LDA": 4.42, "HSE06": 5.63, "G₀W₀@r²SCAN": 6.42}, {"member": "n = 1 (Al47BN48)", "r²SCAN+rVV10": 4.9, "r²SCAN": 4.91, "PBEsol": 4.12, "LDA": 4.42, "HSE06": 5.64}, {"member": "n = 2 (Al46B2N48)", "r²SCAN+rVV10": 4.92, "r²SCAN": 4.93, "PBEsol": 4.14, "LDA": 4.44, "HSE06": 5.66}, {"member": "n = 3 (Al45B3N48)", "r²SCAN+rVV10": 4.93, "r²SCAN": 4.94, "PBEsol": 4.15, "LDA": 4.45, "HSE06": 5.68}, {"member": "n = 4 (Al44B4N48)", "r²SCAN+rVV10": 4.94, "r²SCAN": 4.95, "PBEsol": 4.16, "LDA": 4.45, "HSE06": 5.69}, {"member": "n = 6 (Al42B6N48)", "r²SCAN+rVV10": 4.98, "r²SCAN": 4.99, "PBEsol": 4.22, "LDA": 4.51, "HSE06": 5.75}, {"member": "n = 8 (Al40B8N48)", "r²SCAN+rVV10": 4.99, "r²SCAN": 5.0, "PBEsol": 4.23, "LDA": 4.48, "HSE06": 5.76}, {"member": "n = 10 (Al38B10N48)", "r²SCAN+rVV10": 5.02, "r²SCAN": 5.03, "PBEsol": 4.26, "LDA": 4.47, "HSE06": 5.78}, {"member": "n = 12 (Al36B12N48)", "r²SCAN+rVV10": 4.44, "r²SCAN": 4.45, "PBEsol": 3.78, "LDA": 3.82, "HSE06": 5.19}], "agreement": {"margin": 0.03, "all methods": {"on_each_member's_sign": {"agree": 9, "disagree": 0}, "on_each_pair's_order": {"agree": 18, "disagree": 1, "too_close_to_tell": 17}}, "r²SCAN against r²SCAN+rVV10": {"on_each_member's_sign": {"agree": 9, "disagree": 0}, "on_each_pair's_order": {"agree": 27, "disagree": 0, "too_close_to_tell": 9}, "mean_difference": 0.01, "mean_absolute_difference_as_percent_of_the_mean_size": 0.2, "mean_absolute_difference_in_changes_between_members_as_percent_of_their_mean_size": 0.0}, "PBEsol against r²SCAN+rVV10": {"on_each_member's_sign": {"agree": 9, "disagree": 0}, "on_each_pair's_order": {"agree": 27, "disagree": 0, "too_close_to_tell": 9}, "mean_difference": -0.76, "mean_absolute_difference_as_percent_of_the_mean_size": 15.5, "mean_absolute_difference_in_changes_between_members_as_percent_of_their_mean_size": 21.4}, "LDA against r²SCAN+rVV10": {"on_each_member's_sign": {"agree": 9, "disagree": 0}, "on_each_pair's_order": {"agree": 18, "disagree": 1, "too_close_to_tell": 17}, "mean_difference": -0.506, "mean_absolute_difference_as_percent_of_the_mean_size": 10.3, "mean_absolute_difference_in_changes_between_members_as_percent_of_their_mean_size": 32.5}, "HSE06 against r²SCAN+rVV10": {"on_each_member's_sign": {"agree": 9, "disagree": 0}, "on_each_pair's_order": {"agree": 26, "disagree": 0, "too_close_to_tell": 10}, "mean_difference": 0.752, "mean_absolute_difference_as_percent_of_the_mean_size": 15.4, "mean_absolute_difference_in_changes_between_members_as_percent_of_their_mean_size": 8.9}}}, {"quantity": "the barrier to uniform reversal by the layered hexagonal structure, in meV per formula unit", "methods_and_checks": ["DFT, from structures that the learned potential PET-MAD proposed. Each semilocal functional has its own relaxations, and any other method is a single point on those of r²SCAN+rVV10. A barrier is its top over the starting state, so it leaves out the larger climb from any lower structure on the way. Barriers have no measured values. The nearest checks against measurements follow, for r²SCAN+rVV10. The steepest slope of a uniform reversal's energy against its polarisation, in stress-free cells, against alloy films' coercive fields: 4.0 times as large on 9 values (mark 50%). This missed our marks. In clamped AlScN it's 6 times. Films switch by nuclei and moving walls. That slope's relative changes, against those of coercive fields: the changes are 39% off; 12 of 14 go the right way. This met our marks."], "members": [{"member": "n = 0 (Al48N48)", "r²SCAN+rVV10": 226.2, "r²SCAN": 234.8, "PBEsol": 194.5, "LDA": 194.1, "HSE06": 223.6, "RPA@r²SCAN": 243.0}, {"member": "n = 1 (Al47BN48)", "r²SCAN+rVV10": 238.8, "r²SCAN": 247.5, "PBEsol": 207.3, "LDA": 206.8, "HSE06": 237.2}, {"member": "n = 2 (Al46B2N48)", "r²SCAN+rVV10": 255.6, "r²SCAN": 264.4, "PBEsol": 224.5, "LDA": 223.7, "HSE06": 255.1}, {"member": "n = 3 (Al45B3N48)", "r²SCAN+rVV10": 264.8, "r²SCAN": 272.6, "PBEsol": 235.6, "LDA": 236.4, "HSE06": 264.5}, {"member": "n = 4 (Al44B4N48)", "r²SCAN+rVV10": 271.2, "r²SCAN": 278.1, "PBEsol": 243.7, "LDA": 245.9, "HSE06": 271.2}, {"member": "n = 6 (Al42B6N48)", "r²SCAN+rVV10": 291.5, "r²SCAN": 295.7, "PBEsol": 268.4, "LDA": 273.8, "HSE06": 291.9}, {"member": "n = 8 (Al40B8N48)", "r²SCAN+rVV10": 299.6, "r²SCAN": 300.5, "PBEsol": 283.1, "LDA": 291.5, "HSE06": 301.6}, {"member": "n = 10 (Al38B10N48)", "r²SCAN+rVV10": 319.4, "r²SCAN": 319.7, "PBEsol": 301.4, "LDA": 310.7, "HSE06": 320.5}, {"member": "n = 12 (Al36B12N48)", "r²SCAN+rVV10": 300.6, "r²SCAN": 299.5, "PBEsol": 287.3, "LDA": 297.2, "HSE06": 303.4}], "agreement": {"margin": 2.0, "all methods": {"on_each_member's_sign": {"agree": 9, "disagree": 0}, "on_each_pair's_order": {"agree": 35, "disagree": 0, "too_close_to_tell": 1}}, "r²SCAN against r²SCAN+rVV10": {"on_each_member's_sign": {"agree": 9, "disagree": 0}, "on_each_pair's_order": {"agree": 35, "disagree": 0, "too_close_to_tell": 1}, "mean_difference": 5.01, "mean_absolute_difference_as_percent_of_the_mean_size": 1.9, "mean_absolute_difference_in_changes_between_members_as_percent_of_their_mean_size": 12.5}, "PBEsol against r²SCAN+rVV10": {"on_each_member's_sign": {"agree": 9, "disagree": 0}, "on_each_pair's_order": {"agree": 35, "disagree": 0, "too_close_to_tell": 1}, "mean_difference": -24.7, "mean_absolute_difference_as_percent_of_the_mean_size": 9.0, "mean_absolute_difference_in_changes_between_members_as_percent_of_their_mean_size": 22.4}, "LDA against r²SCAN+rVV10": {"on_each_member's_sign": {"agree": 9, "disagree": 0}, "on_each_pair's_order": {"agree": 35, "disagree": 0, "too_close_to_tell": 1}, "mean_difference": -20.8, "mean_absolute_difference_as_percent_of_the_mean_size": 7.6, "mean_absolute_difference_in_changes_between_members_as_percent_of_their_mean_size": 36.2}, "HSE06 against r²SCAN+rVV10": {"on_each_member's_sign": {"agree": 9, "disagree": 0}, "on_each_pair's_order": {"agree": 35, "disagree": 0, "too_close_to_tell": 1}, "mean_difference": 0.144, "mean_absolute_difference_as_percent_of_the_mean_size": 0.5, "mean_absolute_difference_in_changes_between_members_as_percent_of_their_mean_size": 5.4}}}, {"quantity": "the barrier on the lowest free path found, in meV per formula unit", "methods_and_checks": ["DFT, from structures that the learned potential PET-MAD proposed. Each semilocal functional has its own relaxations, and any other method is a single point on those of r²SCAN+rVV10. A barrier is its top over the starting state, so it leaves out the larger climb from any lower structure on the way. On a free path the rows of atoms needn't reverse in step, so its barrier depends on the cell's size. The main method is r²SCAN+rVV10. The other methods have only the saddle that is highest in the main one. Barriers have no measured values. The nearest checks against measurements follow, for r²SCAN+rVV10. The steepest slope of a uniform reversal's energy against its polarisation, in stress-free cells, against alloy films' coercive fields: 4.0 times as large on 9 values (mark 50%). This missed our marks. In clamped AlScN it's 6 times. Films switch by nuclei and moving walls. That slope's relative changes, against those of coercive fields: the changes are 39% off; 12 of 14 go the right way. This met our marks."], "members": [{"member": "n = 0 (Al48N48)", "r²SCAN+rVV10": 95.0, "r²SCAN": 91.4, "PBEsol": 92.5, "LDA": 96.0, "HSE06": 92.0}, {"member": "n = 1 (Al47BN48)", "r²SCAN+rVV10": 89.3, "r²SCAN": 85.7, "PBEsol": 87.4, "LDA": 90.9, "HSE06": 86.4}, {"member": "n = 2 (Al46B2N48)", "r²SCAN+rVV10": 87.0, "r²SCAN": 83.6, "PBEsol": 84.5, "LDA": 87.9, "HSE06": 84.0}, {"member": "n = 3 (Al45B3N48)", "r²SCAN+rVV10": 85.6, "r²SCAN": 81.8, "PBEsol": 83.7, "LDA": 87.2, "HSE06": 82.4}, {"member": "n = 4 (Al44B4N48)", "r²SCAN+rVV10": 85.0, "r²SCAN": 81.2, "PBEsol": 83.5, "LDA": 87.0, "HSE06": 81.9}, {"member": "n = 6 (Al42B6N48)", "r²SCAN+rVV10": 81.6, "r²SCAN": 78.1, "PBEsol": 79.2, "LDA": 82.7, "HSE06": 78.2}, {"member": "n = 8 (Al40B8N48)", "r²SCAN+rVV10": 81.3, "r²SCAN": 77.7, "PBEsol": 79.1, "LDA": 82.9, "HSE06": 77.7}, {"member": "n = 10 (Al38B10N48)", "r²SCAN+rVV10": 87.9, "r²SCAN": 84.0, "PBEsol": 86.1, "LDA": 90.1, "HSE06": 84.5}, {"member": "n = 12 (Al36B12N48)", "r²SCAN+rVV10": 64.2, "r²SCAN": 59.4, "PBEsol": 64.9, "LDA": 69.8, "HSE06": 60.2}], "agreement": {"margin": 2.0, "all methods": {"on_each_member's_sign": {"agree": 9, "disagree": 0}, "on_each_pair's_order": {"agree": 30, "disagree": 0, "too_close_to_tell": 6}}, "r²SCAN against r²SCAN+rVV10": {"on_each_member's_sign": {"agree": 9, "disagree": 0}, "on_each_pair's_order": {"agree": 30, "disagree": 0, "too_close_to_tell": 6}, "mean_difference": -3.78, "mean_absolute_difference_as_percent_of_the_mean_size": 4.5, "mean_absolute_difference_in_changes_between_members_as_percent_of_their_mean_size": 4.6}, "PBEsol against r²SCAN+rVV10": {"on_each_member's_sign": {"agree": 9, "disagree": 0}, "on_each_pair's_order": {"agree": 30, "disagree": 0, "too_close_to_tell": 6}, "mean_difference": -1.78, "mean_absolute_difference_as_percent_of_the_mean_size": 2.3, "mean_absolute_difference_in_changes_between_members_as_percent_of_their_mean_size": 10.7}, "LDA against r²SCAN+rVV10": {"on_each_member's_sign": {"agree": 9, "disagree": 0}, "on_each_pair's_order": {"agree": 30, "disagree": 0, "too_close_to_tell": 6}, "mean_difference": 1.96, "mean_absolute_difference_as_percent_of_the_mean_size": 2.3, "mean_absolute_difference_in_changes_between_members_as_percent_of_their_mean_size": 15.0}, "HSE06 against r²SCAN+rVV10": {"on_each_member's_sign": {"agree": 9, "disagree": 0}, "on_each_pair's_order": {"agree": 30, "disagree": 0, "too_close_to_tell": 6}, "mean_difference": -3.29, "mean_absolute_difference_as_percent_of_the_mean_size": 3.9, "mean_absolute_difference_in_changes_between_members_as_percent_of_their_mean_size": 4.5}}}, {"quantity": "the polarisation that reverses by the layered hexagonal structure, in μC/cm²", "methods_and_checks": ["DFT, from structures that the learned potential PET-MAD proposed. Each semilocal functional has its own relaxations, and any other method is a single point on those of r²SCAN+rVV10. The nearest checks against measurements follow, for r²SCAN+rVV10. The polarisation, against the remanent one of AlScN, AlBN, AlYN, AlGdN, GaScN and ZnMgO films: 7% off on 15 values (mark 10%); the changes are 37% off; 6 of 6 go the right way. This met our marks."], "members": [{"member": "n = 0 (Al48N48)", "r²SCAN+rVV10": 135.0, "r²SCAN": 134.7, "PBEsol": 133.8, "LDA": 136.0}, {"member": "n = 1 (Al47BN48)", "r²SCAN+rVV10": 136.0, "r²SCAN": 135.8, "PBEsol": 134.8, "LDA": 137.0}, {"member": "n = 2 (Al46B2N48)", "r²SCAN+rVV10": 137.1, "r²SCAN": 136.9, "PBEsol": 136.0, "LDA": 138.2}, {"member": "n = 3 (Al45B3N48)", "r²SCAN+rVV10": 138.2, "r²SCAN": 137.9, "PBEsol": 137.1, "LDA": 139.3}, {"member": "n = 4 (Al44B4N48)", "r²SCAN+rVV10": 138.9, "r²SCAN": 138.6, "PBEsol": 137.7, "LDA": 139.9}, {"member": "n = 6 (Al42B6N48)", "r²SCAN+rVV10": 141.5, "r²SCAN": 141.2, "PBEsol": 140.4, "LDA": 142.7}, {"member": "n = 8 (Al40B8N48)", "r²SCAN+rVV10": 143.3, "r²SCAN": 143.0, "PBEsol": 142.2, "LDA": 144.5}, {"member": "n = 10 (Al38B10N48)", "r²SCAN+rVV10": 145.8, "r²SCAN": 145.5, "PBEsol": 144.8, "LDA": 147.2}, {"member": "n = 12 (Al36B12N48)", "r²SCAN+rVV10": 145.0, "r²SCAN": 144.8, "PBEsol": 144.1, "LDA": 146.5}], "agreement": {"margin": 0.3, "all methods": {"on_each_member's_sign": {"agree": 9, "disagree": 0}, "on_each_pair's_order": {"agree": 36, "disagree": 0}}, "r²SCAN against r²SCAN+rVV10": {"on_each_member's_sign": {"agree": 9, "disagree": 0}, "on_each_pair's_order": {"agree": 36, "disagree": 0}, "mean_difference": -0.267, "mean_absolute_difference_as_percent_of_the_mean_size": 0.2, "mean_absolute_difference_in_changes_between_members_as_percent_of_their_mean_size": 1.0}, "PBEsol against r²SCAN+rVV10": {"on_each_member's_sign": {"agree": 9, "disagree": 0}, "on_each_pair's_order": {"agree": 36, "disagree": 0}, "mean_difference": -1.1, "mean_absolute_difference_as_percent_of_the_mean_size": 0.8, "mean_absolute_difference_in_changes_between_members_as_percent_of_their_mean_size": 2.3}, "LDA against r²SCAN+rVV10": {"on_each_member's_sign": {"agree": 9, "disagree": 0}, "on_each_pair's_order": {"agree": 36, "disagree": 0}, "mean_difference": 1.17, "mean_absolute_difference_as_percent_of_the_mean_size": 0.8, "mean_absolute_difference_in_changes_between_members_as_percent_of_their_mean_size": 4.3}}}]}